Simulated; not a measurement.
{"formula": "YCuO2", "space_group": "R-3m", "property": "vacancy", "of": {"defect": "Cu vacancy", "charge": 0}, "method": {"name": "r²SCAN supercell, relaxed in a fixed cell", "program": "dft", "known_error": "In 25 pure metals the vacancy's energy was 0.3 eV from the measured one on average and up to 1.1 eV off, and five vacancies other than O's in compounds with a gap were 0.2 to 1.1 eV too low; no alloy or metallic compound was checked, and of magnetic compounds only two oxides, whose O vacancies were 0.3 and 0.9 eV too high."}, "notes": ["It is in a supercell of 60 atoms that repeats every 10.5 Å.", "Only the neutral defect was calculated, though in a crystal with a gap a charged one may cost less.", "The remaining notes are on the crystal's structure and ground state.", "r²SCAN binds monovalent Cu in oxides too weakly against divalent Cu and the metal, by about 0.1 eV for each Cu atom in our test against measurement. So it makes Cu₂O unstable against CuO and Cu, though the real one is stable.", "r²SCAN puts Cu's and Ag's filled d levels too high, so such a compound's gap is typically 0.8 to 1.5 eV too narrow, and can close."], "caution": "Some of these results are doubtful; see the notes after them.", "structure": {"cell": {"a": 3.533, "c": 17}, "sites": [["Y", "3a", 0, 0, 0], ["Cu", "3b", 0, 0, 0.5], ["O", "6c", 0, 0, 0.3936]], "relaxed_in": "r²SCAN", "starting_structure": "a calculated one from the Materials Project"}, "values": {"formation_energy_with_its_atom_put_in_its_element_eV": 1.64, "the_same_with_no_atom_moved_eV": 2.22, "element_as": "fcc Cu (space group Fm-3m)", "change_of_net_moment_muB": 1.0}, "ground_state": {"method": "r²SCAN", "program": "dft", "energy_above_hull_meV_per_atom": 21, "magnetic_order": "none"}, "notes_on_the_results": {"notes": ["Relaxing moves the nearest atoms: 2 O by 0.11 Å outwards.", "The crystal's gap in r²SCAN is 2.92 eV, and the vacancy leaves 1.0 empty states about 0.1 eV above the valence band.", "Many real oxides, nitrides and halides trap a hole on one or two anions beside a cation's vacancy, and a functional without exact exchange tends to spread it. So such a vacancy's empty levels may lie much deeper in the gap, and nothing here shows that it is a shallow acceptor.", "A learned potential (PET-OMat) gave DFT its first guess, and found no other low minimum by pushing the atoms around this vacancy.", "The crystal lies above a mixture that has elemental Cu, so Cu's chemical potential in it may be above the element's, which would raise the energy by as much."]}, "run_times": {"this_property": ["The learned potential PET-OMat, relaxations of a supercell with a vacancy (59 atoms, 1 defect position): 47 s on 16 vCPUs (AMD EPYC).", "r²SCAN relaxation in a fixed cell, 3 runs (8 k-points): from 24 s (59 atoms, 5 steps) to 35 s (59 atoms, spin-polarised, 2 steps) on 16 vCPUs (AMD EPYC), summing to 85 s.", "r²SCAN single point, 4 runs (59 atoms, spin-polarised): from 29 s (8 k-points) to 62 s (3×3×3 k-mesh) on 16 vCPUs (AMD EPYC), summing to 3.0 min.", "r²SCAN single point, 2 runs (4 atoms): 7 s (120 k-points) and 12 s (405 k-points) on 4 vCPUs (AMD EPYC).", "Together these used 84 vCPU-minutes.", "Its runs, timed or not, include those on the perfect crystal, but not any shared ones behind its element's energy."]}}